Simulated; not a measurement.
{"formula": "Rb2Sn2Ge2O7", "space_group": "P-3m1", "property": "refractive index and optical absorption", "method": {"name": "r²SCAN by independent particles, moved to HSE06's gap, without excitons, local fields, phonons or spin–orbit coupling", "program": "dft", "known_error": "In our tests on 54 crystals with direct gaps over 1.2 eV, it missed the refractive index measured below the gap by 3% on average, while Abbe numbers were about a quarter too high, and absorption near the edge was often only half the measured."}, "notes": ["The onsets share the error of HSE06's gap. In our tests on 31 oxides and halides of Zn, Cd, Ga, In, Ge, Sn or Sb, HSE06's gap was nearly always narrower than the measured one, by 0.55 eV on average.", "Coordinates of k are in the reciprocal axes of the conventional cell.", "The remaining notes are on the crystal's structure and ground state.", "The gap in r²SCAN is typically 20 to 30% too narrow, by our tests."], "structure": {"cell": {"a": 5.756, "c": 8.152}, "sites": [["Rb", "2d", "1/3", "2/3", 0.4066], ["Sn", "2d", "1/3", "2/3", 0.8718], ["Ge", "2c", 0, 0, 0.2151], ["O", "1a", 0, 0, 0], ["O", "6i", 0.1663, 0.8337, 0.7166]], "relaxed_in": "r²SCAN", "starting_structure": "a calculated one, made by putting other elements into a structure from the Materials Project or the Crystallography Open Database and relaxing it with the learned potential PET-OMat"}, "values": {"refractive_index_at_long_wavelengths": 1.89, "electronic_permittivity": 3.56, "refractive_index_at_589_nm": 1.95, "refractive_index_at_589_nm_by_polarisation": {"across c": 2.0, "along c": 1.87}, "birefringence_at_long_wavelengths": 0.095, "birefringence_at_589_nm": 0.131, "abbe_number": 17, "onset_of_direct_absorption_at_1_per_μm_eV": 4.1, "onset_above_band_gap_eV": 0.61, "onset_of_direct_absorption_at_10_per_μm_eV": 4.16, "direct_absorption_at_589_nm_per_μm": 0, "efficiency_of_an_ideal_solar_cell_0.5_μm_thick_by_direct_absorption_percent": 0.0}, "ground_state": {"method": "r²SCAN", "program": "dft", "energy_above_hull_meV_per_atom": 0, "magnetic_order": "none"}, "notes_on_the_results": {"notes": ["Every transition is moved up by 0.59 eV, which makes the least direct gap 4.10 eV, as in HSE06. The band gap in HSE06 is 3.49 eV, and without phonons nothing is absorbed between the two.", "The transition across r²SCAN's least direct gap, at a point near k = (0.31, 0.31, 0), is allowed: its Kane energy 2|p|²/m is 1.74 eV, as a mean over polarisations (2.6 across c and 0.00 along c). Another strong transition lies only 0.11 eV higher, and isn't counted.", "Some polarisation reaches 1 per μm at 4.10 eV, and at 4.20 eV all of them do, a spread of 0.09 eV. By axis, it is first reached at 4.10 eV across c and 4.20 eV along c.", "Up to 11 eV, the mean ε₂, smoothed by 0.1 eV, has 5 peaks, of which the lowest in energy and the most prominent are 5.8 at 4.5 eV, 4.2 at 6.4 eV, 2.9 at 7.9 eV and 2.3 at 9.1 eV."]}, "run_times": {"this_property": ["HSE06 single point with band energies (13 atoms, 36 k-points, bands at 5 k-points): 18 s on 16 vCPUs (AMD EPYC).", "r²SCAN single point with independent-particle optics (13 atoms, 100 k-points, 105 bands, k·p interpolation between the k-points): 42 s on 4 vCPUs (Intel Xeon).", "r²SCAN single point with independent-particle optics (13 atoms, 100 k-points, 1 k-point for the optics, 26 empty bands): 15 s on 4 vCPUs (Intel Xeon).", "Together these used 8.6 vCPU-minutes."]}}